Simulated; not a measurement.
{"formula": "Ti3Ni2Cu3", "space_group": "P-62m", "property": "optical response and colour of a metal", "method": {"name": "r²SCAN", "program": "dft", "known_error": "In our tests on 21 metals, its reflectance near 633 nm missed the measured one by 4 percentage points in the median, but by 19 to 28 in copper, TiN and AuAl₂, and in an earlier test by 38 in VN."}, "notes": ["The spectrum is that of independent particles, without local fields or spin–orbit coupling. The free electrons' damping isn't calculated, but taken as 0.1 eV. The transitions between bands are smeared by 0.1 eV, and their lifetimes, which would smooth peaks and dips, are left out.", "A reflectance is a flat surface's at normal incidence, and the colour is that of its mirror reflection in daylight. They and ε are means over polarisations. The film is free-standing and has that mean ε, and the sunlight is AM1.5G. The sphere is far smaller than the wavelength, and a value for a range is a mean over photon energy. The dip is the lowest clear local minimum from 390 to 750 nm, and its place is only rough.", "r²SCAN puts the filled d bands of Cu too high, so any transitions from them begin too low, in a true metal by some tenths of an eV.", "The lowest plasmon is taken as the first energy at which ε₁ rises through zero with an ε₂ under 2, or under 5 if that zero is sharp. The strongest peak of energy loss can lie far higher. Over 8 eV ε₁ often grazes zero, so the plasmon can be many eV wide, and another zero could have counted. Its energy hasn't been tested against measurement."], "values": {"unscreened_plasma_energy_of_free_electrons_eV": 3.0, "least_unscreened_plasma_energy_over_polarisations_eV": 1.84, "polarisation_of_plasmon_and_onset": "along c", "lowest_plasmon_eV": 14.3, "interband_onset_eV": null, "reflectance_percent": {"450 nm": 55, "550 nm": 52, "633 nm": 56, "650 nm": 56}, "permittivity_at_633_nm": {"ε1": 0.21, "ε2": 22}, "dip_in_reflectance": {"wavelength_nm": 480, "reflectance_percent": 51}, "interband_ε2": {"0.5 eV": 58, "0.75 eV": 49, "1 eV": 52, "1.25 eV": 32, "1.5 eV": 31, "2 eV": 22, "3 eV": 18, "5 eV": 8.8}, "colour_CIELAB": {"L*": 78, "a*": 3, "b*": -1, "C*": 3}, "sunlight_absorbed_by_an_opaque_piece_percent": 41, "daylight_through_a_10_nm_film_percent": 22, "width_of_hyperbolic_range_eV": 0.0, "absorption_of_a_small_sphere_in_water_um2_per_um3": {"400 to 700 nm": 12, "700 to 1350 nm": 4.4}, "mean_interband_ε2_from_800_to_2500_nm": 44}, "structure": {"cell": {"a": 6.454, "c": 2.981}, "sites": [["Ti", "3f", 0.4122, 0, 0], ["Ni", "2d", "1/3", "2/3", 0.5], ["Cu", "3g", 0.7695, 0, 0.5]], "relaxed_in": "r²SCAN", "starting_structure": "a calculated one from the Alexandria database"}, "ground_state": {"method": "r²SCAN", "program": "dft", "energy_above_hull_meV_per_atom": 60, "magnetic_order": "none"}, "notes_on_the_results": {"notes": ["The free electrons' plasma energy is 3.00 eV (1.8 across c and 4.5 along c). The plasmon is given for light polarised along c, where the crystal conducts best. That polarisation's ε₁ first rises through zero at 1.31 eV, but with an ε₂ of 32 that is too damped to count as a plasmon. The lowest zero that is sharp, or has little loss, is the plasmon at 14.30 eV.", "For light polarised along c, the ε₂ of the transitions between bands is already over 1 at 0.3 eV, the lowest energy that is looked at, so no onset is given. A clear window, in which it stays under 1 just above the plasmon, is looked for only where the plasmon lies under 5 eV.", "At 633 nm, by axis, ε is 1.9 + 22i across c and −3.2 + 23i along c. Depending on the polarisation, it reflects 54% across c and 59% along c, a contrast of 5 points.", "The absorption of a small sphere of it in water has no strong, clear peak between 0.5 and 5 eV, but rises to 56 μm² per μm³ by 5 eV. The sphere's plasmon needs ε₁ near −3.5 and a small ε₂.", "From 1.75 eV to 2.60 eV, ε₁ is negative for one polarisation and positive for another, and that is the widest of several such stretches. But to count as hyperbolic it has to be larger in size than ε₂ in both, and no such range is 0.05 eV wide. Within that stretch it comes nearest at 2.48 eV, where ε is 4.5 + 19i across c and −4.1 + 18i along c."]}, "run_times": {"this_property": ["r²SCAN single point with independent-particle optics (8 atoms, 735 k-points, 127 bands, k·p interpolation between the k-points): 2.0 min on 4 vCPUs (AMD EPYC)."]}}